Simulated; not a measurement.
{"formula": "PdIr5S8", "space_group": "F-43m", "property": "orbital make-up of the electronic states", "method": {"name": "r²SCAN, with Löwdin's projections of the states", "program": "our DFT code", "known_error": "In our tests on 61 crystals, our DFT code and VASP agreed within 0.05 eV on a centre and 1 point on a share nine times in ten, but another choice of orbitals often changes a share by 10 to 60% of itself, and typically moves a centre by 0.1 eV, or by 0.3 for an early metal's d and 0.7 for a metal's p."}, "notes": ["Our DFT code projects the states on free atoms' orbitals, made orthogonal by Löwdin's method, and our own script averages over energy, so counts and shares are approximate.", "A shell's centre is the mean energy of the middle 80% of its filled states, over all its element's atoms, and its marks are the means around their 10% and 90% points. Its count includes its share of the bonds, so a formally empty shell has one too.", "Energies are from the Fermi level, and states are counted down to −12 eV, or −17 for S 3p. A shell may have gaps between its marks, so its centre is a mean and needn't be a level. Weight in a distant band can pull a mark far out, and the centre too.", "Densities of states are of both spins, and are converged to about 5%, except beside narrow peaks and in dips. Those at the Fermi level are averaged over about 0.1 eV, so beside a steep edge they take in its tail.", "The rest of the states lies in shells that aren't named, such as most elements' outer s, or in no orbital, as between the atoms. Most metals' empty p shells aren't projected on, so their neighbours' counts and shares take in part of that weight.", "These states are calculated without spin–orbit coupling, which would split Ir 5d."], "structure": {"cell": {"a": 9.881}, "sites": [["Pd", "4a", 0, 0, 0], ["Ir", "4c", 0.25, 0.25, 0.25], ["Ir", "16e", 0.6263, 0.6263, 0.6263], ["S", "16e", 0.3838, 0.3838, 0.3838], ["S", "16e", 0.8634, 0.8634, 0.8634]], "relaxed_in": "r²SCAN", "starting_structure": "a calculated one from the Alexandria database"}, "values": {"filled_shells": {"Pd 4d": {"electrons_per_atom": 9.1, "centre_eV": -2.78, "lower_mark_eV": -5.6, "upper_mark_eV": -0.9}, "Ir 5d": {"electrons_per_atom": 7.6, "centre_eV": -3.18, "lower_mark_eV": -6.5, "upper_mark_eV": -1.0}, "S 3p": {"electrons_per_atom": 4.3, "centre_eV": -5.05, "lower_mark_eV": -7.3, "upper_mark_eV": -1.4}}, "states_at_the_fermi_level_per_eV_per_atom": 0.47, "mean_states_per_eV_per_atom_in_ranges_from_the_fermi_level": {"−1.5 to 0 eV": 0.62, "−0.3 to 0 eV": 0.48, "0 to 0.3 eV": 0.46, "0 to 1.5 eV": 0.24}, "shares_at_the_fermi_level_percent": {"Ir 5d": 46, "S 3p": 37, "Pd 4d": 8, "the rest": 9}, "states_at_the_fermi_level_per_eV_per_atom_of_its_element": {"Pd 4d": 0.53, "Ir 5d": 0.61, "S 3p": 0.3}}, "ground_state": {"method": "r²SCAN", "program": "our DFT code", "energy_above_hull_meV_per_atom": 92, "magnetic_order": "none"}, "notes_on_the_results": {"notes": ["Within 1.5 eV of the Fermi level the density of states, per eV and atom and averaged over about 0.1 eV, is highest (1.07) at the lower end of that range. Unaveraged, it is under 0.002, as in a gap or a very light band, from about +0.73 to +1.43 eV."]}, "run_times": {"this_property": ["Our DFT code, r²SCAN single point with density of states (14 atoms, 7×7×7 k-mesh, 13×13×13 k-mesh for the density of states): 30 s on 16 vCPUs (AMD EPYC)."]}}